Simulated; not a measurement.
{"formula": "Co4ZnGe6", "space_group": "I-42m", "property": "Bader charges", "method": {"name": "r²SCAN, with Bader's analysis of the density", "program": "our DFT code", "known_error": "In our tests on over 100 crystals, our DFT code's and VASP's mean charges of an element differed by 0.01 e in the median, and by about 0.3 e at most, in perchlorates, where our DFT code's match a calculation with all the electrons."}, "notes": ["A Bader charge is not an oxidation state: in a salt it's usually smaller, and in an alloy it also counts how the atoms share the space.", "Our own script averages the atoms' charges, and gives any maximum of the density on a bond between two like atoms of a non-metal or metalloid to those atoms.", "Electrons between the atoms, as in an electride, count as an atom's unless the density has a maximum there.", "The remaining notes are on the crystal's structure and ground state.", "r²SCAN puts the magnetic metals Cr, Fe and Co too low in energy beside many of their compounds, so one that has been made can seem unstable, most of all where that element is among its competing phases."], "values": {"mean_charges_e": {"Co": -0.33, "Zn": 0.49, "Ge": 0.14}, "mean_basin_volumes_Å3": {"Co": 12.2, "Zn": 13.7, "Ge": 16.0}}, "structure": {"cell": {"a": 6.054, "c": 8.632}, "sites": [["Co", "8i", 0.186, 0.186, 0.4232], ["Zn", "2a", 0, 0, 0], ["Ge", "4c", 0, 0.5, 0], ["Ge", "8i", 0.1591, 0.1591, 0.7091]], "relaxed_in": "r²SCAN", "starting_structure": "a guess, made by putting other elements into another crystal's structure, and relaxing or resizing it with learned potentials"}, "ground_state": {"method": "r²SCAN", "program": "our DFT code", "energy_above_hull_meV_per_atom": 52, "magnetic_order": "none"}, "run_times": {"this_property": ["Our DFT code, r²SCAN single point with Bader charges (11 atoms, 8×8×8 k-mesh): 64 s on 4 vCPUs (AMD EPYC)."]}}